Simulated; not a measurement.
{"formula": "LaAs2", "space_group": "P2_1/c", "property": "point defect", "of": {"defect": "La vacancy"}, "method": {"name": "r²SCAN+rVV10 supercell at one k-point, searched from several starting structures in PBEsol, corrected for its size, and set against HSE06's band edges", "program": "VASP 6.6.1, with our DFT code for the band edges and the permittivity, and pydefect 0.10.1 for the correction"}, "notes": ["Charges from +3 to −3 were calculated, in a supercell of 48 atoms whose images lie 11.0 Å apart. There, at one mean-value k-point, away from Γ, VASP relaxed 16 defect structures with PBEsol, and then, with r²SCAN+rVV10, the best at each charge that the defect held. A relaxation stops, often at its first step in the second functional, once it is predicted to gain under 4 meV more in the first or 8 meV in the second, and that gain is counted. One that runs out of steps may have up to 50 meV left. The size correction (after Kumagai and Oba) uses a static permittivity of 19 to 27 by axis.", "Two or more of the vacancy's holes can bond the anions around it in many ways, and the search began from few of those. In our tests on cations' vacancies a wider one lowered some states by over 1 eV, and changed the stable charges of 25 of 38, mostly by adding a positive one low in the gap. So at the charges that hold that many holes the energy may be too high, and a stable charge or a level may be missing or wrong. Whether a charge more positive than −1 is stable isn't known, since that turns on an energy that this method can't give."], "caution": "Some of these results are doubtful; see the notes after them.", "structure": {"cell": {"a": 4.24, "b": 6.935, "c": 10.683, "beta": 106.6}, "sites": [["La", "4e", 0.0877, 0.1847, 0.361], ["As", "4e", 0.284, 0.6228, 0.4506], ["As", "4e", 0.4649, 0.15, 0.6704]], "relaxed_in": "r²SCAN+rVV10", "starting_structure": "a calculated one from the Materials Project"}, "values": {"host_band_gap_eV": 0.4, "stable_charges": [-1, -2, -3], "further_charges_may_be_stable": true, "transition_levels": [{"charges": "-1/-2", "above_valence_band_eV": null, "below_conduction_band_eV": null}, {"charges": "-2/-3", "above_valence_band_eV": 0.14, "below_conduction_band_eV": 0.26}], "formation_energy_with_fermi_level_at_valence_band_top_eV": {"-1": null, "-2": 2.92, "-3": 3.06}, "formation_energy_with_fermi_level_in_mid_gap_eV": 2.46, "growth_for_these_energies": {"favours_the_defect": "most", "chemical_potentials_from_elements_at_0_K_eV": {"La": -3.76}, "in_equilibrium_with": ["elemental As"]}, "opposite_growth": {"chemical_potentials_from_elements_at_0_K_eV": {"La": -3.58}, "in_equilibrium_with": ["solid LaAs from the Materials Project"], "adds_to_formation_energy_eV": 0.18}, "unpaired_electrons": {"-2": 1, "-3": 0}}, "ground_state": {"method": "r²SCAN+rVV10", "program": "our DFT code", "energy_above_hull_meV_per_atom": 0, "magnetic_order": "none"}, "notes_on_the_results": {"notes": ["Aligned by the mean electrostatic potential, HSE06's valence-band top lies 0.06 eV below r²SCAN+rVV10's, and its conduction-band bottom 0.06 eV above r²SCAN+rVV10's, whose gap is 0.28 eV with the supercell's settings. Unless it is said below, a deep level stays put while those edges move, so its depth changes by that edge's shift.", "The level (−1/−2) isn't given: a further hole may well be held like the one before it, but this method can't show how deeply. It isn't known whether the defect can turn positive. At a charge of −2 the hole has a wide orbital made of the band's own states, so that hole's energy is counted from the valence-band top, and moves with it from r²SCAN to HSE06.", "At a charge of −2, with one unpaired electron and 32% of the atoms' spin on four As, its 9 nearest As (at first 3.06 to 3.28 Å away) move by up to 0.1 Å outwards and 0.1 Å inwards. At a charge of −3, its 9 nearest As (at first 3.06 to 3.28 Å away) move by up to 0.1 Å outwards and 0.1 Å inwards.", "Much of the conduction-band bottom lies on La, whose 4f levels r²SCAN+rVV10 misplaces, so the defect's levels are less sure than usual. That near the conduction-band bottom, and at so high a charge, (−2/−3) may not lie in the gap at all, given the error of the correction for the cell's size.", "These numbers aren't settled, and are only for information. With the Fermi level at the valence-band top, the formation energy came out at 3.89 eV at a charge of +3, 3.34 eV at +2, 3.21 eV at +1, 2.86 eV or less at 0 and 2.87 eV or less at −1. A bound isn't a run's energy, but that of the next charge with a weakly bound carrier added.", "The size correction reaches 1.8 eV, so the energy at a charge of −3 is less sure.", "The remaining notes are on the crystal's structure and ground state.", "In r²SCAN+rVV10, a gap as narrow as this crystal's is often half the real one, or less."], "on_the_method": {"known_error": "This sort of defect wasn't checked systematically, but donors' levels deeper than 0.1 eV were 0.4 eV from measured ones on average, and anion vacancies' 0.6 eV; formation energies were 0.5 eV off for Schottky and Frenkel pairs, nearly all in halides, and a like calculation of neutral oxygen vacancies was 0.8 eV off."}}, "run_times": {"this_property": ["Our DFT code, r²SCAN single point, 2 runs (12 atoms): 11 s (36 k-points) and 24 s (126 k-points) on 4 vCPUs (AMD EPYC).", "Our DFT code, r²SCAN single point with band energies, 2 runs (12 atoms, 72 k-points): 12 s (bands at 47 k-points) and 20 s (bands at 157 k-points) on 16 vCPUs (AMD EPYC).", "Our DFT code, r²SCAN single point with band energies (12 atoms, 72 k-points, bands at 10 k-points): 15 s on 4 vCPUs (AMD EPYC).", "Our DFT code, HSE06 single point with band energies (12 atoms, 48 k-points, bands at 7 k-points): 5.4 min on 16 vCPUs (Intel Xeon).", "Our DFT code, r²SCAN single point with band energies (12 atoms, 72 k-points, bands at 4 k-points): 26 s on 4 vCPUs (Intel Xeon).", "Our DFT code, r²SCAN DFPT Γ-point phonons, permittivity and Born charges with their ground state (12 atoms, 72 k-points, further k-points of its own for the field's response): 2.4 min on 16 vCPUs (Intel Xeon).", "pydefect, finite-size charge corrections, 19 runs: 1 to 3 s each on 4 vCPUs (AMD EPYC), summing to 38 s.", "Its runs, timed or not, include those on the perfect crystal, and any on an element, but not those behind its hull of competing phases."]}}